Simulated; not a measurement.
{"formula": "CdSiO3", "space_group": "P2_1/c", "property": "relaxed structure and ground state", "method": {"name": "r²SCAN+rVV10", "program": "dft", "in_general": "The crystal is relaxed with density functional theory in a plane-wave PAW code, using r²SCAN+rVV10, with spin. That is r²SCAN, a meta-GGA functional, with the nonlocal rVV10 term for dispersion forces. DFT starts from a learned potential's guess (PET-MAD or PET-OMat) where that lies near the starting structure, and from the starting structure too where the guess goes far. A few collinear magnetic orders are tried wherever a moment survives, and the relaxation keeps the starting symmetry unless such an order lowers it. All this is at 0 K, for perfectly ordered crystals, without zero-point energy, spin–orbit coupling or a Hubbard U."}, "structure": {"cell": {"a": 6.948, "b": 7.264, "c": 15.008, "beta": 94.63}, "sites": [["Cd", "4e", 0.0106, 0.1245, 0.2484], ["Cd", "4e", 0.2512, 0.6287, 0.6001], ["Cd", "4e", 0.2537, 0.1202, 0.6014], ["Si", "4e", 0.2392, 0.1612, 0.9102], ["Si", "4e", 0.2396, 0.5887, 0.9102], ["Si", "4e", 0.455, 0.6242, 0.3004], ["O", "4e", 0.0431, 0.1239, 0.8462], ["O", "4e", 0.0422, 0.6279, 0.8481], ["O", "4e", 0.2261, 0.119, 0.0138], ["O", "4e", 0.2286, 0.6295, 0.0146], ["O", "4e", 0.3015, 0.1247, 0.4012], ["O", "4e", 0.3057, 0.6247, 0.2126], ["O", "4e", 0.3154, 0.1259, 0.2056], ["O", "4e", 0.4163, 0.6974, 0.8659], ["O", "4e", 0.4167, 0.0544, 0.8652]], "relaxed_in": "r²SCAN+rVV10", "starting_structure": "a measured one from the Crystallography Open Database", "before_relaxation": {"space_group": "P2_1/c", "cell": {"a": 6.946, "b": 7.256, "c": 15.07, "beta": 94.79}, "sites": [["Cd", "4e", 0.0123, 0.1239, 0.2485], ["Cd", "4e", 0.2496, 0.6279, 0.5987], ["Cd", "4e", 0.2537, 0.1199, 0.6015], ["Si", "4e", 0.2385, 0.1612, 0.9101], ["Si", "4e", 0.2394, 0.5902, 0.9106], ["Si", "4e", 0.4539, 0.6233, 0.3014], ["O", "4e", 0.0431, 0.1232, 0.8463], ["O", "4e", 0.0428, 0.6305, 0.8491], ["O", "4e", 0.2259, 0.1201, 0.0132], ["O", "4e", 0.2314, 0.6289, 0.0148], ["O", "4e", 0.2977, 0.1239, 0.4004], ["O", "4e", 0.3046, 0.6241, 0.2141], ["O", "4e", 0.3173, 0.1255, 0.2045], ["O", "4e", 0.4158, 0.6982, 0.8667], ["O", "4e", 0.4167, 0.0551, 0.8659]]}}, "values": {"volume_Å3_per_atom": 12.58, "density_g_per_cm3": 4.98, "formation_energy_eV_per_atom": -2.404, "cohesive_energy_eV_per_atom": 5.34, "band_gap_eV": 3.3, "least_direct_gap_eV": 3.35, "magnetic_order": "none"}, "measured": ["Measured at an unlisted temperature: a = 6.946 Å, b = 7.256 Å, c = 15.070 Å and β = 94.79° (Weil, Acta Crystallographica E, 2005; COD 2206022). The relaxed volume is 0.2% smaller. In the measured cell, the relaxed fractional coordinates put every atom within 0.03 Å of its measured place."], "notes_on_the_results": {"notes": ["Relaxed CdSiO₃: space group P2_1/c, 60 atoms in the primitive cell, 12.58 Å³ per atom, 4.98 g/cm³", "Neighbours: Cd1, Cd2 and Cd3 have 6 O at 2.17 to 2.47 Å [CdO₆ octahedron, uneven bonds, angles 64 to 110°; more O from 2.93 Å]. Si1, Si2 and Si3 have 4 O at 1.60 to 1.66 Å [SiO₄ tetrahedron, angles 102 to 122°]. O1, O2, O6 and O7 have 1 Si at 1.61 to 1.62 Å and 3 Cd at 2.25 to 2.47 Å. O3 and O4 have 1 Si at 1.60 Å and 2 Cd at 2.17 to 2.31 Å. O5 has 2 Si at 1.62 Å (147° apart). O8 and O9 have 2 Si at 1.64 to 1.66 Å (140 to 141° apart) and 1 Cd at 2.37 to 2.39 Å. The shortest Cd–Si distance is 3.04 Å, Si–Si 3.11 Å and Cd–Cd 3.42 Å.", "Formation energy: −2.404 eV per atom, from hcp Cd (space group P6_3/mmc), Si (space group Fd-3m) and O₂ molecules.", "Magnetism: no moments survive from a start with parallel spins.", "Band gap (r²SCAN+rVV10): 3.30 eV, indirect, from a point near k = (0.46, 0, 0.33) to Γ. The least direct gap is 3.35 eV, at Γ. Here k is in the reciprocal axes of the conventional cell."]}, "run_times": {"this_calculation": ["The learned potential PET-MAD, first guess at the structure, which DFT may not use (60 atoms): 13 s on 4 vCPUs (Intel Xeon).", "r²SCAN+rVV10 single point, 2 runs (60 atoms): 20 s (18 k-points, spin-polarised) and 23 s (60 k-points) on 16 vCPUs (AMD EPYC).", "r²SCAN+rVV10 relaxation (60 atoms, 18 k-points, 6 steps): 21 s on 16 vCPUs (AMD EPYC).", "r²SCAN+rVV10 single point with band energies, 3 runs (60 atoms, 18 k-points): from 13 s (bands at 11 k-points) to 41 s (bands at 60 k-points) on 16 vCPUs (AMD EPYC), summing to 70 s.", "Together these used 37 vCPU-minutes."]}}